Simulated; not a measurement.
{"formula": "BiPO4", "space_group": "I4_1/amd", "property": "relaxed structure and formation energy", "method": {"name": "r²SCAN", "program": "dft", "known_error": "On oxides and halides in our tests, it missed measured formation enthalpies by 0.07 eV per atom and volumes by 1% on average. Its competing phases and elements may have used any of our builds. Put on one zero, their energies agreed within 0.13 meV per atom in nine of ten, but about one magnetic run in fifty ended in another state."}, "notes": ["A learned potential took the relaxation's first steps, and DFT finished it. No distortion of lower symmetry was looked for, except any that an order of spins or orbitals brings, so the crystal may be unstable against one.", "The values with spin–orbit coupling rest on a further run, with no atom moved. All the others leave it out. In our tests on four compounds of Pb, formation energies lay 0.12 eV per atom below measured enthalpies on average without the coupling, and 0.03 below with it.", "The hull is built from a list of measured and predicted phases of these elements, in the same method. Most of those were relaxed by a learned potential and then loosely by DFT, which in a few left the potential's cell as it was.", "Without spin–orbit coupling, which lowers free atoms of Tl, Pb, Bi and Po, the cohesive energy is too high.", "The formation energy is relative to rhombohedral Bi, black P (measured enthalpies usually start from red P or else from white P, which lies higher) and O₂ molecules.", "With spin–orbit coupling a gap in r²SCAN is usually too narrow, so it needn't be nearer the real one than the gap without."], "structure": {"origin_choice": 2, "cell": {"a": 7.115, "c": 6.2}, "sites": [["Bi", "4a", 0, 0.75, 0.125], ["P", "4b", 0, 0.25, 0.375], ["O", "16h", 0, 0.0796, 0.2203]], "relaxed_in": "r²SCAN", "before_relaxation": {"source": "a calculated one from the Alexandria database", "space_group": "I4_1/amd", "origin_choice": 2, "cell": {"a": 7.198, "c": 6.224}, "sites": [["Bi", "4a", 0, 0.75, 0.125], ["P", "4b", 0, 0.25, 0.375], ["O", "16h", 0, 0.0803, 0.219]]}}, "values": {"formation_energy_eV_per_atom": -2.058, "energy_above_hull_meV_per_atom": 31, "cohesive_energy_eV_per_atom": 4.9, "band_gap_eV": 5.08, "gap_is_direct": false, "least_direct_gap_eV": 5.22, "density_g_per_cm3": 6.43, "volume_Å3_per_atom": 13.08, "magnetic_order": "none", "formation_energy_with_spin_orbit_eV_per_atom": -1.958, "band_gap_with_spin_orbit_eV": 4.08, "least_direct_gap_with_spin_orbit_eV": 4.08, "dimensions_of_bonding": 3, "is_polar": false, "nearest_neighbours_Å": {"P–O": 1.55, "Bi–O": 2.42}, "neighbours": {"Bi": "8 O (4 at 2.42 and 4 at 2.46 Å) [distorted BiO₈ triangular dodecahedron]", "P": "4 O at 1.55 Å", "O": "1 P at 1.55 Å and 2 Bi at 2.42 and 2.46 Å"}, "shortest_distances_of_other_pairs_Å": {"Bi–Bi": 3.88}, "lowest_mixture_of_other_formulas": [{"formula": "Bi2P4O13", "space_group": "C2/c", "share_of_atoms": 0.633, "formation_energy_eV_per_atom": -2.153, "structure_is_from": "the Materials Project"}, {"formula": "Bi3O3(PO4)", "space_group": "C2/m", "share_of_atoms": 0.367, "formation_energy_eV_per_atom": -1.736, "structure_is_by_analogy": true}], "energy_above_that_mixture_meV_per_atom": -57}, "measured": ["Measured on BiPO4 (phase not stated): band gap 3.85 eV.", "Measured on BiPO4 (P21/c): band gap 4.49 eV (powder, diffuse reflectance).", "Measured on BiPO4 (phase not stated): band gap 4.2 eV (approximate value).", "Measured on BiPO4 (P21/m): density 6.323 g/cm³.", "Measured on BiPO4 (monoclinic, P21/c): formation enthalpy -1173 kJ/mol.", "Measured on BiPO4 (P21/m): volume 13.44 Å³/atom (diffraction)."], "notes_on_the_results": {"notes": ["Through its 8 O, Bi shares edges with 4 Bi and 2 P, and corners with 4 P. Through its 4 O, P shares edges with 2 Bi, and corners with 4 Bi.", "The crystal lies 31 meV per atom above another structure of this formula, one from the Materials Project in space group P2_1/c. That structure has a formation energy of −2.089 eV per atom and 12.4 Å³ per atom, and is listed with 24 atoms in its primitive cell. On its own mesh of k-points, that structure's gap is 4.5 eV in r²SCAN. The Materials Project or the COD lists a sample in that space group.", "No moments survive from a start with parallel spins.", "The band gap is indirect, from a point near k = (0.45, 0.45, 0.52) to a point near k = (0.38, 0, 0.38). The least direct gap lies at a point near k = (0.43, 0.35, 0.5). Here k is in the reciprocal axes of the conventional cell.", "Without spin–orbit coupling, a wide gap in r²SCAN of an oxide of Bi is typically within about 10% of the measured edge of absorption."]}, "run_times": {"relaxation_and_ground_state": ["The learned potential PET-MAD, first guess at the structure, which DFT may not use (12 atoms): 18 s on 4 vCPUs (AMD EPYC).", "r²SCAN single point, 3 runs (12 atoms): from 6 s (4×4×4 k-mesh, spin-polarised) to 16 s (256 k-points) on 4 vCPUs (Intel Xeon), summing to 28 s.", "r²SCAN relaxation (12 atoms, 4×4×4 k-mesh, 5 steps): 19 s on 4 vCPUs (Intel Xeon).", "r²SCAN single point with band energies, 4 runs (12 atoms, 4×4×4 k-mesh): from 5 s (bands at 32 k-points) to 13 s (bands at 17 k-points) on 4 vCPUs, summing to 31 s.", "r²SCAN+SOC single point with band energies, 2 runs (12 atoms, 45 k-points): 6 s (bands at 13 k-points) and 12 s (with a search for the band edges over many further k-points) on 16 vCPUs (AMD EPYC).", "Together these used 11 vCPU-minutes."]}}